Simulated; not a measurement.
{"formula": "K2Cu2GeS4", "space_group": "P2/c", "property": "Seebeck coefficient against doping and temperature", "of": {"carriers": "holes"}, "method": {"name": "Boltzmann equation at a constant relaxation time, on r²SCAN's bands with spin–orbit coupling", "program": "The DFT code and BoltzTraP2 26.3.1", "known_error": "In our only tests with gaps over 1 eV in r²SCAN, on three oxides and TiCoSb, whose gaps reach 2.2 eV, it fell short of all 14 measured coefficients, typically by a third. Our checks add no k-points between the lines that a note describes, so a value can occasionally be off by several times what they show, above all where many bands cross near an edge, as in a supercell."}, "notes": ["Each mass is that of one parabolic band with as many holes and the same conductivity or Seebeck coefficient.", "The values without an axis are for grains of all orientations side by side. In so low a symmetry the axes are the conductivity's principal ones, which are found anew at each doping and temperature.", "While one sign of carrier conducts, the coefficient depends on how the relaxation time changes with energy, and not on its length. The second set of values has scattering in proportion to the density of states, which in doped crystals missed measurements by more, nearly always falling short, and sometimes had the wrong sign.", "Doping only moves the Fermi level in the static crystal's bands, which is crude at 10²¹ per cm³. Phonon drag and polarons are left out, and whether the crystal can be so doped or so heated isn't calculated.", "The remaining notes are on the crystal's structure and ground state.", "r²SCAN puts Cu's and Ag's filled d levels too high, so such a compound's gap is typically 0.6 to 1.1 eV too narrow, and can close."], "caution": "Some of these results are doubtful; see the notes after them.", "structure": {"cell": {"a": 7.082, "b": 5.337, "c": 11.118, "beta": 112.91}, "sites": [["K", "2a", 0, 0, 0], ["K", "2e", 0, 0.4742, 0.25], ["Cu", "4g", 0.5009, 0.2474, 0.028], ["Ge", "2f", 0.5, 0.7472, 0.25], ["S", "4g", 0.2955, 0.0313, 0.821], ["S", "4g", 0.2967, 0.4749, 0.5775]], "relaxed_in": "r²SCAN", "starting_structure": "a calculated one from the Open Quantum Materials Database"}, "values": {"net_doping_per_cm3": [1e+18, 1e+19, 1e+20, 1e+21], "seebeck_coefficient_microvolt_per_K": {"300 K": [741, 543, 346, 157], "600 K": [797, 599, 400, 201], "900 K": [820, 623, 424, 224]}, "seebeck_coefficient_with_scattering_by_density_of_states_microvolt_per_K": {"300 K": [696, 497, 301, 123], "600 K": [782, 584, 386, 193], "900 K": [764, 617, 419, 221]}, "seebeck_coefficient_by_axis_microvolt_per_K": {"best conducting": {"300 K": [741, 543, 346, 157], "600 K": [795, 596, 398, 198], "900 K": [814, 617, 418, 217]}, "second": {"300 K": [737, 539, 342, 152], "600 K": [796, 598, 399, 201], "900 K": [824, 626, 428, 229]}, "third": {"300 K": [771, 572, 376, 188], "600 K": [819, 621, 422, 222], "900 K": [831, 641, 443, 242]}}, "conductivity_over_relaxation_time_1e18_per_ohm_m_s": {"300 K": [0.0083, 0.083, 0.82, 7.1], "600 K": [0.0055, 0.055, 0.54, 5.0], "900 K": [0.0041, 0.04, 0.4, 3.8]}, "conductivity_over_relaxation_time_by_axis_1e18_per_ohm_m_s": {"best conducting": {"300 K": [0.013, 0.13, 1.3, 11], "600 K": [0.0083, 0.083, 0.82, 7.6], "900 K": [0.006, 0.06, 0.6, 5.6]}, "second": {"300 K": [0.011, 0.11, 1.1, 9.1], "600 K": [0.0069, 0.069, 0.68, 6.2], "900 K": [0.0051, 0.051, 0.51, 4.8]}, "third": {"300 K": [0.0015, 0.015, 0.14, 1.4], "600 K": [0.0012, 0.012, 0.12, 1.1], "900 K": [0.00097, 0.0096, 0.096, 0.92]}}, "undoped_seebeck_coefficient_microvolt_per_K": {"900 K": -610}, "undoped_seebeck_coefficient_with_scattering_by_density_of_states_microvolt_per_K": {"900 K": -902}, "undoped_seebeck_coefficient_by_axis_microvolt_per_K": {"best conducting": {"900 K": -838}, "second": {"900 K": -570}, "third": {"900 K": -265}}, "undoped_conductivity_over_relaxation_time_1e18_per_ohm_m_s": {"900 K": 0.00027}, "undoped_conductivity_over_relaxation_time_by_axis_1e18_per_ohm_m_s": {"best conducting": {"900 K": 0.00033}, "second": {"900 K": 0.0003}, "third": {"900 K": 0.00019}}, "undoped_carriers_of_each_sign_per_cm3": {"900 K": 1.2e+16}, "fermi_level_below_the_valence_band_top_eV": {"300 K": [-0.17, -0.11, -0.05, 0.02], "600 K": [-0.39, -0.27, -0.15, -0.02], "900 K": [-0.63, -0.45, -0.27, -0.08]}, "conductivity_mass_in_electron_masses": {"300 K": [3.4, 3.4, 3.4, 4.0], "600 K": [5.2, 5.2, 5.2, 5.7], "900 K": [7.0, 7.0, 7.0, 7.5]}, "seebeck_mass_in_electron_masses": {"300 K": [6.8, 6.8, 6.8, 6.5], "600 K": [5.3, 5.2, 5.2, 4.9], "900 K": [4.2, 4.2, 4.2, 3.9]}, "highest_power_factor_over_relaxation_time_1e10_W_per_m_K2_s": {"300 K": 18, "600 K": 20, "900 K": 19}, "doping_at_that_power_factor_per_cm3": {"300 K": 8e+20, "600 K": 1e+21, "900 K": 1e+21}, "seebeck_coefficient_at_that_power_factor_microvolt_per_K": {"300 K": 178, "600 K": 201, "900 K": 224}, "gap_of_these_bands_eV": 1.69}, "ground_state": {"method": "r²SCAN", "program": "dft", "energy_above_hull_meV_per_atom": 8, "magnetic_order": "none"}, "notes_on_the_results": {"notes": ["The bands have a gap of 1.69 eV, against a gap of 1.70 eV without spin–orbit coupling.", "Within 0.3 eV of their top, the valence bands have maxima at a point near k = (0.27, 0.29, −0.41) (2 valleys), at a point near k = (0.5, 0.28, −0.5) (2 valleys, 0.04 eV lower), at the zone-boundary point k = (0.5, 0.5, −0.5) (one valley, 0.22 eV lower) and at Γ (one valley, 0.25 eV lower). Here k is in the reciprocal axes of the conventional cell. Valleys with a barrier of under 15 meV between them count as one. Where two bands cross, the interpolation can make the crossing look like a valley.", "The sums count the calculated bands' states within 1.2 eV of the band edges, with BoltzTraP2's limit on the Fermi function's argument (fd._FD_XMAX) set to 60. For the second set, our script finds the mean squared velocity at each energy in bins of 0.005 meV, on up to eight randomly shifted k-meshes.", "BoltzTraP2 interpolated the bands from 516 k-points that symmetry leaves distinct, and misses further points near the edges by about 1 meV. The crystal's lattice planes lie up to 10.2 Å apart, so each k-point near a band edge was put on a line of 12 across the zone, at right angles to those planes. As a check, the sums were repeated with lines of half as many, and with a Fourier series that is smoother from one line to the next, each time with other random shifts. That changes the given tables of Seebeck coefficients and conductivities by 2% or less, with a coefficient's size taken as at least 86 μV/K and at most 500.", "At 900 K and light doping, the undoped crystal's own electrons and holes shrink the second set's values. Those values then hang on the gap.", "The undoped values hang on the gap, and the coefficient above all on the assumption that electrons and holes have the same relaxation time. At 900 K they hold only for a perfect crystal, since a real one's defects can outnumber so few carriers. At 300 and 600 K so few carriers cross the gap that they aren't given.", "The highest power factor is sought among the dopings of 10¹⁷ to 10²¹ per cm³ that give the coefficient the carriers' own sign, and leave the Fermi level within 0.5 eV of the gap. At 600 and 900 K it is still rising at one of those limits."]}, "run_times": {"this_property": ["r²SCAN+SOC single point with band energies, 3 runs (18 atoms, 32 k-points): from 26 s (bands at 5 k-points) to 63 s (bands at 145 k-points) on 16 vCPUs (AMD EPYC), summing to 2.1 min.", "r²SCAN+SOC single point with band energies, 2 runs (18 atoms, 32 k-points): 1.8 min (bands at 186 k-points) and 3.3 min (bands at 187 k-points) on 16 vCPUs (Intel Xeon).", "BoltzTraP2, band interpolation and Boltzmann transport, 3 runs (18 atoms, 15 bands): from 17 s (273 irreducible k-points) to 19 s (516 irreducible k-points) on 4 vCPUs (AMD EPYC), summing to 55 s.", "BoltzTraP2, band interpolation and search for valleys (18 atoms, 15 bands, 149 irreducible k-points): 3 s on 4 vCPUs (Intel Xeon).", "Together these used 2.0 vCPU-hours."]}}